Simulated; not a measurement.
{"formula": "Li2AgRhBr6", "space_group": "R3", "property": "effective masses", "method": {"name": "r²SCAN without spin–orbit coupling or phonons, as the bare bands' conductivity masses, averaged over each edge's carriers at 300 K", "program": "The DFT code and BoltzTraP2 26.3.1"}, "notes": ["A carrier's mass is the harmonic mean over directions.", "The distance to the next band is the least at one k-point, among the states within 0.1 eV of the edge.", "Coordinates of k are in the reciprocal axes of the conventional cell.", "The remaining notes are on the crystal's structure and ground state.", "r²SCAN puts Cu's and Ag's filled d levels too high, so such a compound's gap is typically 1 to 2 eV too narrow, and can close."], "caution": "Some of these results are doubtful; see the notes after them.", "values": {"electron_mass_mₑ": 1.6, "electron_masses_by_direction_mₑ": {"in the ab plane": 1.9, "along c": 1.2}, "electron_density_of_states_mass_mₑ": 5.1, "effective_density_of_conduction_states_at_300_K_per_cm3": 2.9e+20, "conduction_bottom_at": "near k = (0.39, −0.27, 1.02)", "distance_to_the_next_conduction_band_eV": 0.26, "hole_mass_mₑ": 6.6, "hole_masses_by_direction_mₑ": {"in the ab plane": 5.7, "along c": 9.6}, "hole_density_of_states_mass_mₑ": 14, "effective_density_of_valence_states_at_300_K_per_cm3": 1.4e+21, "valence_top_at": "near k = (0.5, −0.22, 0.72)", "distance_to_the_next_valence_band_eV": 0.0}, "structure": {"cell": {"a": 6.709, "c": 18.409}, "sites": [["Li", "3a", 0, 0, 0], ["Li", "3a", 0, 0, 0.4853], ["Ag", "3a", 0, 0, 0.185], ["Rh", "3a", 0, 0, 0.6732], ["Br", "9b", 0.0142, 0.363, 0.4168], ["Br", "9b", 0.0117, 0.7074, 0.5918]], "relaxed_in": "r²SCAN", "starting_structure": "a calculated one from the Alexandria database"}, "ground_state": {"method": "r²SCAN", "program": "dft", "energy_above_hull_meV_per_atom": 40, "magnetic_order": "none"}, "notes_on_the_results": {"notes": ["HSE06 puts the conduction bottom at zone-boundary point k = (0, 0.5, 1), so the electrons' masses may differ from these."], "on_the_method": {"known_error": "We have no test on bands as narrow as its holes', whose masses depend strongly on the functional, and whose real carriers often hop as small polarons."}}, "run_times": {"this_property": ["r²SCAN single point with band energies, 2 runs (10 atoms, 50 k-points): 9 s (bands at 2 k-points) and 16 s (bands at 40 k-points) on 4 vCPUs (Intel Xeon).", "r²SCAN single point with band energies, 4 runs (10 atoms, 50 k-points): from 13 s (bands at 263 k-points) to 33 s (bands at 320 k-points) on 16 vCPUs (Intel Xeon), summing to 96 s.", "BoltzTraP2, band interpolation and Boltzmann transport (10 atoms, 6 bands, 540 irreducible k-points): 7 s on 4 vCPUs (Intel Xeon).", "Together these used 28 vCPU-minutes."]}}